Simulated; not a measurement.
{"formula": "K2ThNpO6", "space_group": "Fm-3m", "property": "relaxed structure and formation energy", "method": {"name": "r²SCAN", "program": "dft", "known_error": "On compounds of Pa to Cm in our tests, with or without rVV10, it missed over 50 measured formation enthalpies by 0.07 to 0.08 eV per atom and 147 volumes by 2.2% on average."}, "notes": ["A learned potential took the relaxation's first steps, and DFT finished it. No distortion of lower symmetry was looked for, except any that an order of spins or orbitals brings, so the crystal may be unstable against one.", "The values with spin–orbit coupling rest on a further run, with no atom moved and the spins started along c. All the others leave it out. With Pa to Cm we haven't tested the coupling's effect on the formation energy against measurement, and it can differ much between functionals and between programs.", "The hull is built from a list of measured and predicted phases of these elements, in the same method. Most of those were relaxed by a learned potential and then loosely by DFT, which in a few left the potential's cell as it was.", "In our tests the cohesive energies of Th to Cm missed by up to 1 eV per atom.", "The formation energy is relative to bcc K, fcc Th, α-Np and O₂ molecules.", "Our list of phases has no other structure of this formula, so none was compared.", "A partly filled 5f shell has several states in r²SCAN, and a calculation can end in one that is up to 0.1 eV per atom above the lowest, with another gap and another ranking of the magnetic orders.", "The moments on neptunium are the spins alone, without the orbital moment, which opposes the spin and is usually as large or larger. The real moments on neptunium, and their order, may be quite different, or they may vanish.", "Thorium and neptunium have no stable isotopes, so this crystal is radioactive.", "Its gap is called direct or indirect in the zone of the magnetic cell, which is twice as large as the crystal's primitive cell and folds its bands. r²SCAN puts the filled 5f levels of neptunium too high and the empty ones too low, so the real gap may be much wider than r²SCAN's, as it was by 1.5 to 2 eV in our tests of three dioxides.", "With spin–orbit coupling a gap in r²SCAN is usually too narrow, so it needn't be nearer the real one than the gap without.", "r²SCAN can choose the wrong magnetic order, or give one to a crystal that really has none."], "structure": {"cell": {"a": 8.729}, "sites": [["K", "8c", 0.25, 0.25, 0.25], ["Th", "4a", 0, 0, 0], ["Np", "4b", 0.5, 0.5, 0.5], ["O", "24e", 0.2629, 0, 0]], "relaxed_in": "r²SCAN", "before_relaxation": {"source": "a calculated one from the Alexandria database", "space_group": "Fm-3m", "cell": {"a": 8.789}, "sites": [["K", "8c", 0.25, 0.25, 0.25], ["Th", "4a", 0, 0, 0], ["Np", "4b", 0.5, 0.5, 0.5], ["O", "24e", 0.2626, 0, 0]]}}, "values": {"formation_energy_eV_per_atom": -3.095, "energy_above_hull_meV_per_atom": 69, "cohesive_energy_eV_per_atom": 6.0, "band_gap_eV": 2.23, "gap_is_direct": true, "least_direct_gap_eV": 2.23, "density_g_per_cm3": 6.42, "volume_Å3_per_atom": 16.63, "magnetic_order": "antiferromagnetic", "kind_of_order_is_decided_in_this_method": true, "net_moment_μB_per_formula_unit": 0.0, "formation_energy_with_spin_orbit_eV_per_atom": -3.124, "band_gap_with_spin_orbit_eV": 1.91, "dimensions_of_bonding": 3, "is_polar": false, "nearest_neighbours_Å": {"Np–O": 2.07, "Th–O": 2.3, "K–O": 3.09}, "neighbours": {"K": "12 O at 3.09 Å [KO₁₂ cuboctahedron]", "Th": "6 O at 2.30 Å [ThO₆ octahedron]", "Np": "6 O at 2.07 Å [NpO₆ octahedron]", "O": "1 Np at 2.07 Å, 1 Th at 2.30 Å and 4 K at 3.09 Å"}, "shortest_distances_of_other_pairs_Å": {"K–Th": 3.78, "K–Np": 3.78}, "lowest_mixture_of_other_formulas": [{"formula": "K2NpO4", "space_group": "I4/mmm", "share_of_atoms": 0.7, "formation_energy_eV_per_atom": -2.722, "structure_is_from": "the Materials Project"}, {"formula": "ThO2", "space_group": "Fm-3m", "share_of_atoms": 0.3, "formation_energy_eV_per_atom": -4.194, "structure_is_from": "the Materials Project"}], "energy_above_that_mixture_meV_per_atom": 69}, "notes_on_the_results": {"notes": ["Through its 6 O, Th shares corners with 6 Np. Through its 6 O, Np shares corners with 6 Th. That count leaves out K."]}, "run_times": {"relaxation_and_ground_state": ["The learned potential PET-OMat, first guess at the structure, which DFT may not use (10 atoms): 9 s on 4 vCPUs (AMD EPYC).", "r²SCAN single point, 7 runs: from 4 s (10 atoms, 4×4×4 k-mesh, light settings) to 42 s (20 atoms, 32 k-points, spin-polarised, light settings) on 4 vCPUs (Intel Xeon), summing to 2.7 min.", "r²SCAN single point, 3 runs (20 atoms, spin-polarised): from 16 s (108 k-points) to 26 s (32 k-points, light settings) on 16 vCPUs (Intel Xeon), summing to 59 s.", "r²SCAN relaxation (10 atoms, 4×4×4 k-mesh, spin-polarised, 4 steps): 34 s on 4 vCPUs (Intel Xeon).", "r²SCAN single point with band energies, 2 runs (20 atoms, 108 k-points, spin-polarised): 24 s (bands at 28 k-points) and 37 s (bands at 40 k-points) on 16 vCPUs (Intel Xeon).", "r²SCAN single point with band energies (20 atoms, 25 k-points, bands at 10 k-points, spin-polarised): 42 s on 4 vCPUs (Intel Xeon).", "r²SCAN+SOC single point with band energies, 2 runs (20 atoms, 25 k-points): 2.1 min (bands at 10 k-points) and 12 min (with a search for the band edges over many further k-points) on 16 vCPUs (Intel Xeon).", "Together these used 4.5 vCPU-hours."]}}